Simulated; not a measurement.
{"formula": "Ni3S4", "space_group": "Fd-3m", "property": "relaxed structure and ground state", "method": {"name": "optB86b-vdW", "program": "VASP 6.6.1", "in_general": "The crystal is relaxed with density functional theory in VASP, a plane-wave PAW code, using optB86b-vdW, a nonlocal van der Waals functional, with spin. DFT starts from a learned potential's guess (PET-MAD or PET-OMat) where that lies near the starting structure, and from the starting structure too where the guess goes far. A few collinear magnetic orders are tried wherever a moment survives, and the relaxation keeps the starting symmetry unless such an order lowers it. All this is at 0 K, for perfectly ordered crystals, without zero-point energy, spin–orbit coupling or a Hubbard U. VASP gives the energies, forces and stresses, and our own optimiser moves the atoms and the cell, with the stress corrected for the finite cutoff."}, "values": {"volume_Å3_per_atom": 14.84, "density_g_per_cm3": 4.86, "formation_energy_eV_per_atom": -0.457, "band_gap_eV": 0.0, "magnetic_order": "none"}, "structure": {"origin_choice": 2, "cell": {"a": 9.402}, "sites": [["Ni", "8a", 0.125, 0.125, 0.125], ["Ni", "16d", 0.5, 0.5, 0.5], ["S", "32e", 0.2584, 0.2584, 0.2584]], "relaxed_in": "optB86b-vdW", "starting_structure": "a measured one from the Crystallography Open Database", "before_relaxation": {"space_group": "Fd-3m", "origin_choice": 2, "cell": {"a": 9.457}, "sites": [["Ni", "8a", 0.125, 0.125, 0.125], ["Ni", "16d", 0.5, 0.5, 0.5], ["S", "32e", 0.26, 0.26, 0.26]]}}, "measured": ["Measured at an unlisted temperature: a = 9.457 Å (Arkiv for Mineralogi och Geologi 24, 1, 1947; COD 9009863). Cells that old were often given in kX units, and so may be 0.2% too short. The relaxed volume is 1.7% smaller. In the measured cell, the relaxed fractional coordinates put every atom within 0.03 Å of its measured place."], "notes_on_the_results": {"notes": ["Relaxed Ni₃S₄: space group Fd-3m, 14 atoms in the primitive cell, 14.84 Å³ per atom, 4.86 g/cm³", "Neighbours: Ni1 has 4 S at 2.17 Å [NiS₄ tetrahedron]. Ni2 has 6 S at 2.27 Å [NiS₆ octahedron, angles 86 to 94°]. S has 4 Ni (1 at 2.17 and 3 at 2.27 Å). The shortest Ni–Ni distance is 3.32 Å.", "Formation energy: −0.457 eV per atom, from ferromagnetic fcc Ni (space group Fm-3m) and orthorhombic S₈ (space group Fddd).", "Magnetism: no moments. No lower state came from starting with parallel or opposed spins.", "Band gap (optB86b-vdW): none, so it is a metal. The density of states at the Fermi level, averaged over about 0.1 eV, is 0.64 per eV per atom."]}, "run_times": {"this_calculation": ["VASP, optB86b-vdW single point, 12 runs (14 atoms): from 43 s (128 k-points, light settings) to 4.1 min (5×5×5 k-mesh, spin-polarised, light settings) on 16 vCPUs, summing to 20 min.", "VASP, optB86b-vdW single point, 3 runs (28 atoms, 64 k-points, spin-polarised, light settings): 3.7 to 6.2 min each on 32 vCPUs, summing to 14 min.", "The learned potential PET-OMat, finite-difference Hessian to precondition DFT's relaxation (14 atoms): 10 s on 4 vCPUs (AMD EPYC).", "VASP, optB86b-vdW relaxation (14 atoms, 5×5×5 k-mesh, 4 steps): 3.7 min on 16 vCPUs (AMD EPYC).", "VASP, optB86b-vdW single point with band energies (14 atoms, 6×6×6 k-mesh, bands at 29 k-points): 2.9 min on 16 vCPUs (AMD EPYC).", "Together these used 14 vCPU-hours."]}}